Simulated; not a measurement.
{"formula": "Ta2Rh2GaSb", "space_group": "I-42d", "property": "Seebeck coefficient against doping and temperature", "of": {"carriers": "holes"}, "method": {"name": "Boltzmann equation at a constant relaxation time, on r²SCAN's bands with spin–orbit coupling", "program": "The DFT code and BoltzTraP2 26.3.1", "known_error": "In our tests on 18 doped crystals with gaps under 1 eV in r²SCAN, it missed 76 measured coefficients by 24 μV/K in the median, and nine in ten by under 100."}, "notes": ["BoltzTraP2 interpolated the bands from 101 k-points that symmetry leaves distinct, and misses further points near the edges by about 2 meV.", "In an intermetallic compound of a transition metal, HSE06 can make the gap far too wide.", "Each mass is that of one parabolic band with as many holes and the same conductivity or Seebeck coefficient. Those are of the holes alone, and count the undoped crystal's own among them.", "The values without an axis are for grains of all orientations side by side.", "While one sign of carrier conducts, the coefficient depends on how the relaxation time changes with energy, and not on its length. The second set of values has scattering in proportion to the density of states, which in doped crystals missed measurements by more, nearly always falling short, and sometimes had the wrong sign.", "Doping only moves the Fermi level in the static crystal's bands, which is crude at 10²¹ per cm³. Phonon drag and polarons are left out, and whether the crystal can be so doped or so heated isn't calculated.", "The remaining notes are on the crystal's structure and ground state.", "In an intermetallic compound, boride, carbide or silicide of a transition metal, the gap in r²SCAN can be too wide as well as too narrow."], "caution": "Some of these results are doubtful; see the notes after them.", "values": {"net_doping_per_cm3": [1e+18, 1e+19, 1e+20, 1e+21], "seebeck_coefficient_microvolt_per_K": {"300 K": [505, 311, 147, 90], "600 K": [672, 477, 292, 164], "900 K": [-52, 552, 391, 221]}, "seebeck_coefficient_with_scattering_by_density_of_states_microvolt_per_K": {"300 K": [425, 231, 69, -42], "600 K": [546, 352, 164, 13], "900 K": [-377, 351, 249, 75]}, "seebeck_coefficient_by_axis_microvolt_per_K": {"a": {"300 K": [502, 308, 143, 84], "600 K": [664, 469, 284, 158], "900 K": [-44, 547, 386, 217]}, "c": {"300 K": [525, 332, 173, 115], "600 K": [712, 517, 331, 186], "900 K": [-82, 572, 415, 235]}}, "conductivity_over_relaxation_time_1e18_per_ohm_m_s": {"300 K": [0.033, 0.32, 2.9, 16], "600 K": [0.02, 0.19, 1.8, 13], "900 K": [0.037, 0.12, 1.1, 9.6]}, "conductivity_over_relaxation_time_by_axis_1e18_per_ohm_m_s": {"a": {"300 K": [0.043, 0.42, 3.8, 19], "600 K": [0.025, 0.24, 2.2, 15], "900 K": [0.043, 0.15, 1.4, 11]}, "c": {"300 K": [0.012, 0.12, 1.2, 10], "600 K": [0.0097, 0.097, 0.94, 7.8], "900 K": [0.023, 0.071, 0.68, 6.1]}}, "undoped_seebeck_coefficient_microvolt_per_K": {"600 K": -458, "900 K": -380}, "undoped_seebeck_coefficient_with_scattering_by_density_of_states_microvolt_per_K": {"600 K": -647, "900 K": -477}, "undoped_seebeck_coefficient_by_axis_microvolt_per_K": {"a": {"600 K": -436, "900 K": -375}, "c": {"600 K": -545, "900 K": -398}}, "undoped_conductivity_over_relaxation_time_1e18_per_ohm_m_s": {"600 K": 0.0012, "900 K": 0.047}, "undoped_conductivity_over_relaxation_time_by_axis_1e18_per_ohm_m_s": {"a": {"600 K": 0.0015, "900 K": 0.056}, "c": {"600 K": 0.00074, "900 K": 0.03}}, "undoped_carriers_of_each_sign_per_cm3": {"600 K": 1.4e+16, "900 K": 7.2e+17}, "fermi_level_below_the_valence_band_top_eV": {"300 K": [-0.08, -0.02, 0.06, 0.18], "600 K": [-0.26, -0.14, -0.01, 0.13], "900 K": [-0.46, -0.31, -0.13, 0.07]}, "conductivity_mass_in_electron_masses": {"300 K": [0.86, 0.87, 0.96, 1.7], "600 K": [1.4, 1.5, 1.6, 2.3], "900 K": [2.4, 2.4, 2.5, 2.9]}, "seebeck_mass_in_electron_masses": {"300 K": [1.1, 1.1, 1.3, 3.2], "600 K": [2.0, 2.0, 2.2, 3.5], "900 K": [3.2, 3.2, 3.2, 3.8]}, "highest_power_factor_over_relaxation_time_1e10_W_per_m_K2_s": {"300 K": 13, "600 K": 34, "900 K": 47}, "doping_at_that_power_factor_per_cm3": {"300 K": 1e+21, "600 K": 1e+21, "900 K": 1e+21}, "seebeck_coefficient_at_that_power_factor_microvolt_per_K": {"300 K": 90, "600 K": 164, "900 K": 221}, "with_a_coefficient_of_at_least_100_microvolt_per_K": {"highest_power_factor_over_relaxation_time_1e10_W_per_m_K2_s": {"300 K": 7.3}, "doping_at_that_power_factor_per_cm3": {"300 K": 3e+20}, "seebeck_coefficient_at_that_power_factor_microvolt_per_K": {"300 K": 100}}, "gap_of_these_bands_eV": 0.88}, "structure": {"cell": {"a": 6.063, "c": 12.086}, "sites": [["Ta", "8c", 0, 0, 0.244], ["Rh", "8d", 0.2476, 0.25, 0.125], ["Ga", "4a", 0, 0, 0], ["Sb", "4b", 0, 0, 0.5]], "relaxed_in": "r²SCAN", "starting_structure": "a calculated one from the Open Quantum Materials Database"}, "ground_state": {"method": "r²SCAN", "program": "dft", "energy_above_hull_meV_per_atom": 21, "magnetic_order": "none"}, "notes_on_the_results": {"notes": ["The undoped crystal's own electrons and holes change the coefficient by 10 μV/K or more up to 10¹⁹ per cm³ at 900 K, and the second set's often at heavier doping and lower temperature too. Those values, of which some even have their sign reversed, hang on the gap, and on giving electrons and holes the same relaxation time. HSE06 gives these bands a gap of 1.27 eV.", "The bands have a gap of 0.88 eV, against a gap of 0.92 eV without spin–orbit coupling.", "Within 0.3 eV of their top, the valence bands have maxima at Γ (one valley), at Γ (one valley, 0.05 eV lower), at the zone-boundary point k = (0.5, 0.5, 0) (2 valleys, in one spin–orbit branch, 0.20 eV lower), at Γ (one valley, 0.20 eV lower) and further off at other points. Here k is in the reciprocal axes of the conventional cell. Valleys with a barrier of under 15 meV between them count as one. Where the coupling parts the spins, a valley that is named for a point may lie beside it.", "The undoped values hang on the gap, and the coefficient above all on the assumption that electrons and holes have the same relaxation time. At 600 K they hold only for a perfect crystal, since a real one's defects can outnumber so few carriers. At 300 K the gap is too wide for the sums to give them.", "The highest power factor is sought among the dopings of 10¹⁷ to 10²¹ per cm³ that give the coefficient the carriers' own sign, and leave the Fermi level within 0.5 eV of the gap. At 300, 600 and 900 K it is still rising at one of those limits. At 300 K its coefficient is under 100 μV/K in size, so the carriers' own conduction of heat would leave a poor thermoelectric."]}, "run_times": {"this_property": ["r²SCAN+SOC single point with band energies, 3 runs (12 atoms, 75 k-points): from 50 s (bands at 27 k-points) to 60 s (bands at 65 k-points) on 16 vCPUs (Intel Xeon), summing to 2.7 min.", "BoltzTraP2, band interpolation and Boltzmann transport (12 atoms, 32 bands, 101 irreducible k-points): 10 s on 4 vCPUs (AMD EPYC).", "BoltzTraP2, band interpolation and search for valleys (12 atoms, 32 bands, 101 irreducible k-points): 4 s on 4 vCPUs (AMD EPYC).", "Together these used 44 vCPU-minutes."]}}